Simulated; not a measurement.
{"formula": "SmNpN2Te", "space_group": "P2_1/m", "property": "effective masses", "method": {"name": "r²SCAN without spin–orbit coupling or phonons, as the bare bands' conductivity masses, averaged over each edge's carriers at 300 K", "program": "Our DFT code and BoltzTraP2 26.3.1", "known_error": "Our tests don't cover masses that fail their checks, or that are from a gap under 0.1 eV."}, "notes": ["Carrier masses, by BoltzTraP2 on our DFT code's bands in r²SCAN without spin–orbit coupling, whose gap is 0.10 eV. They are averaged over the carriers in all of a band edge's valleys at 300 K, with one relaxation time. Below, k is in the reciprocal axes of the conventional cell. The figures in these notes are only a guide, and aren't given as values.", "In reality an actinide's 5f bands are much changed by spin–orbit coupling and by correlation, which are left out, so the figures for any edge that is made of them are only a rough guide.", "The remaining notes are on the crystal's structure and ground state.", "Sm is calculated as trivalent, with its 4f electrons held in the core, so their moment and levels are left out. Its PAW file is pslibrary's, regenerated with an added f projector that was set by agreement with VASP.", "Sm's empty 4f level may really lie below the conduction band, and narrow the gap.", "A partly filled 5f shell has several states in r²SCAN, and a calculation can end in one that is up to 0.1 eV per atom above the lowest, with another gap and another ranking of the magnetic orders.", "The ground state's moments on neptunium are the spins alone, without the orbital moments that spin–orbit coupling brings. The real moments on neptunium, and their order, may be quite different, or they may vanish.", "r²SCAN puts the filled 5f levels of neptunium too high and the empty ones too low, so the real gap may be much wider than r²SCAN's.", "The ground state's values with spin–orbit coupling are our DFT code's without it, plus the changes that VASP finds in r²SCAN, since our DFT code can't add it with our PAW files that hold 4f electrons in the core.", "r²SCAN can choose the wrong magnetic order, or give one to a crystal that really has none."], "caution": "Some of these results are doubtful; see the notes after them.", "values": {"electron_mass_mₑ": null, "hole_mass_mₑ": null}, "structure": {"cell": {"a": 6.887, "b": 4.095, "c": 7.871, "beta": 106.84}, "sites": [["Sm", "2e", 0.1808, 0.25, 0.4257], ["Np", "2e", 0.1476, 0.25, 0.9017], ["N", "2e", 0.9852, 0.25, 0.108], ["N", "2e", 0.9938, 0.25, 0.6429], ["Te", "2e", 0.5454, 0.25, 0.2494]], "relaxed_in": "r²SCAN", "starting_structure": "a calculated one from the Alexandria database"}, "ground_state": {"method": "r²SCAN", "program": "our DFT code", "energy_above_hull_meV_per_atom": 0, "magnetic_order_without_4f_moments": "ferromagnetic", "kind_of_order_is_decided_in_this_method": false}, "notes_on_the_results": {"notes": ["Electrons, whose edge lies at a point near k = (0.22, 0.11, 0.16): 3.16 mₑ at 12° from [101], 3.27 along b and 5.01 at 4° from [10−1], with a harmonic mean of 3.65. Their density-of-states mass, that of one band with both spins which would hold as many carriers as all their valleys do, is 5.94 mₑ. At the edge's own wavevector, the next band of its spin lies 0.29 eV higher. Among the states within 0.1 eV of the edge, that vertical distance falls to about 0.09 eV. The other spin's edge lies about 0.87 eV higher.", "Holes, whose edge lies at Γ: 0.41 mₑ along b, 1.30 at 14° from the normal to the ab plane and 2.54 at 14° from a, with a harmonic mean of 0.84. Their density-of-states mass, that of one band with both spins which would hold as many carriers as all their valleys do, is 0.63 mₑ. At the edge's own wavevector, the next band of its spin lies 0.57 eV lower. Among the states within 0.1 eV of the edge, that vertical distance falls to about 0.46 eV. The other spin's edge lies about 0.43 eV lower.", "With a gap under 0.1 eV the masses are unsure, since a slight error in the levels could close it, or change a light mass greatly.", "The remaining notes are on the crystal's structure and ground state.", "The magnetic order is undecided, since the lowest states are too close to rank with confidence.", "The gap depends on the order: in r²SCAN and on the same k-points, another state, with opposed spins and no net moment, has a gap that is 0.13 eV wider."]}, "run_times": {"this_property": ["Our DFT code, r²SCAN single point with band energies, 6 runs (10 atoms, 200 k-points, spin-polarised): from 22 s (bands at 1 k-point) to 1.7 min (bands at 320 k-points) on 16 vCPUs, summing to 5.8 min.", "BoltzTraP2, band interpolation and Boltzmann transport (10 atoms, 7 bands, 583 irreducible k-points): 6 s on 4 vCPUs (AMD EPYC).", "Together these used 93 vCPU-minutes."]}}